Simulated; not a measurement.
{"formula": "BaHfH6", "space_group": "P2/c", "property": "relaxed structure and formation energy", "method": {"name": "r²SCAN", "program": "dft", "known_error": "On compounds other than oxides and halides in our tests, it missed measured formation enthalpies by 0.06 eV per atom and volumes by 1.6% on average. Its competing phases and elements may have used any of our builds. Put on one zero, their energies agreed within 0.13 meV per atom in nine of ten, but about one magnetic run in fifty ended in another state."}, "notes": ["A learned potential took the relaxation's first steps, and DFT finished it. No distortion of lower symmetry was looked for, except any that an order of spins or orbitals brings, so the crystal may be unstable against one.", "The values with spin–orbit coupling rest on a further run, with no atom moved. All the others leave it out.", "The hull is built from a list of measured and predicted phases of these elements, in the same method. Most of those were relaxed by a learned potential and then loosely by DFT, which in a few left the potential's cell as it was.", "In our tests the cohesive energies of 22 transition metals missed by 0.4 eV per atom on average, and a compound carries its elements' errors in proportion.", "The formation energy leaves out zero-point energy, which matters with so much hydrogen.", "A label such as H1 counts that element's sites, in the structure's order.", "The formation energy is relative to bcc Ba, hcp Hf and H₂ molecules.", "Our list of phases has no other structure of this formula, so none was compared.", "The gap in r²SCAN is typically 20 to 30% too narrow, by our tests."], "structure": {"cell": {"a": 6.761, "b": 4.352, "c": 6.878, "beta": 116.86}, "sites": [["Ba", "2e", 0, 0.1351, 0.25], ["Hf", "2f", 0.5, 0.51, 0.25], ["H", "4g", 0.1905, 0.3541, 0.6613], ["H", "4g", 0.3154, 0.1595, 0.1143], ["H", "4g", 0.3935, 0.3232, 0.4491]], "relaxed_in": "r²SCAN", "before_relaxation": {"source": "a guess, made by putting other elements into another crystal's structure, and relaxing or resizing it with learned potentials", "space_group": "P2/c", "cell": {"a": 6.785, "b": 4.17, "c": 6.941, "beta": 115.94}, "sites": [["Ba", "2e", 0, 0.1552, 0.25], ["Hf", "2f", 0.5, 0.5332, 0.25], ["H", "4g", 0.1867, 0.3516, 0.6539], ["H", "4g", 0.3235, 0.1662, 0.1067], ["H", "4g", 0.385, 0.336, 0.4404]]}}, "values": {"formation_energy_eV_per_atom": -0.478, "energy_above_hull_meV_per_atom": 0, "cohesive_energy_eV_per_atom": 3.28, "band_gap_eV": 3.02, "gap_is_direct": false, "least_direct_gap_eV": 3.18, "density_g_per_cm3": 5.92, "volume_Å3_per_atom": 11.28, "magnetic_order": "none", "formation_energy_with_spin_orbit_eV_per_atom": -0.478, "band_gap_with_spin_orbit_eV": 3.01, "least_direct_gap_with_spin_orbit_eV": 3.17, "dimensions_of_bonding": 3, "is_polar": false, "nearest_neighbours_Å": {"Hf–H": 1.92, "Ba–H": 2.52}, "neighbours": {"Ba": "12 H at 2.52 to 2.77 Å [distorted BaH₁₂ anticuboctahedron]", "Hf": "8 H (2 at 1.92, 4 at 1.99 and 2 at 2.00 Å)", "H1": "1 Hf at 1.99 Å and 3 Ba (2 at 2.70 and 1 at 2.77 Å)", "H2": "1 Hf at 1.92 Å and 2 Ba at 2.69 and 2.76 Å", "H3": "2 Hf at 1.99 and 2.00 Å (120° apart) and 1 Ba at 2.52 Å"}, "shortest_distances_of_other_pairs_Å": {"Hf–Hf": 3.44, "Ba–Ba": 3.63, "Ba–Hf": 3.75}, "lowest_mixture_of_other_formulas": [{"formula": "Hf7H16", "space_group": "Fm-3m", "share_of_atoms": 0.411, "formation_energy_eV_per_atom": -0.492, "structure_is_from": "our own calculations"}, {"formula": "BaH2", "space_group": "Pnma", "share_of_atoms": 0.375, "formation_energy_eV_per_atom": -0.637, "structure_is_from": "the Materials Project"}, {"formula": "H2", "share_of_atoms": 0.214}], "energy_above_that_mixture_meV_per_atom": -37}, "notes_on_the_results": {"notes": ["Through its 12 H, Ba shares faces with 2 Ba and 2 Hf, edges with 4 Ba and 2 Hf, and corners with 4 Hf. Through its 8 H, Hf shares faces with 2 Ba, edges with 2 Ba and 2 Hf, and corners with 4 Ba.", "The relaxed crystal is itself among the listed phases, one built by analogy with a form of BaHfF₆.", "No moments survive from a start with parallel spins.", "The band gap is indirect, from a point near k = (0.63, 0.49, −0.35) to a point near k = (0.33, 0, −0.38). The least direct gap lies at a point near k = (0.3, 0.5, −0.59). Here k is in the reciprocal axes of the conventional cell."]}, "run_times": {"relaxation_and_ground_state": ["The learned potential PET-MAD, first guess at the structure, which DFT may not use (16 atoms): 21 s on 4 vCPUs (Intel Xeon).", "r²SCAN single point, 2 runs (16 atoms): 8 s (36 k-points) and 16 s (48 k-points, spin-polarised) on 4 vCPUs (Intel Xeon).", "r²SCAN single point (16 atoms, 224 k-points): 6 s on 16 vCPUs (Intel Xeon).", "r²SCAN relaxation (16 atoms, 48 k-points, 7 steps): 10 s on 16 vCPUs (Intel Xeon).", "r²SCAN single point with band energies (16 atoms, 48 k-points, bands at 116 k-points): 10 s on 16 vCPUs (Intel Xeon).", "r²SCAN single point with band energies, 2 runs (16 atoms, 48 k-points): 10 s (bands at 17 k-points) and 16 s (bands at 49 k-points) on 4 vCPUs (Intel Xeon).", "r²SCAN+SOC single point with band energies (16 atoms, 36 k-points, bands at 15 k-points): 7 s on 16 vCPUs (Intel Xeon).", "Together these used 14 vCPU-minutes."]}}